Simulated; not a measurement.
{"formula": "Hf3Zr3MnSb2", "space_group": "P-62m", "property": "magnetic ground state among collinear orders", "method": {"name": "r²SCAN", "program": "dft", "known_error": "On metals of V to Ni other than oxides and halides in our tests, it told rightly whether a magnet has a net moment or is an antiferromagnet in 82 of 96, made strong magnets' net moments 14% too large on average, and gave moments to 13 of 22 that have no magnetic order. Its competing phases and elements may have used any of our builds. Put on one zero, their energies agreed within 0.13 meV per atom in nine of ten, but about one magnetic run in fifty ended in another state."}, "notes": ["The moments are spins alone, and a site's is that within a sphere whose radius is about 0.4 of its atom's shortest bond.", "The values with spin–orbit coupling rest on a further run, with no atom moved and the spins started along c. All the others leave it out.", "Plain r²SCAN's moments in the antiferromagnetic metals that we tested were about right where the measured ones are large, but 1 to 2 μB too high where those are about 2 μB or less. Plain r²SCAN also gives moments, small or large, to many metals that have no magnetic order."], "caution": "Some of these results are doubtful; see the notes after them.", "structure": {"cell": {"a": 7.738, "c": 3.701}, "sites": [["Hf", "3f", 0.3978, 0, 0], ["Zr", "3g", 0.7555, 0, 0.5], ["Mn", "1a", 0, 0, 0], ["Sb", "2d", "1/3", "2/3", 0.5]], "relaxed_in": "r²SCAN", "starting_structure": "a calculated one from the Open Quantum Materials Database"}, "values": {"magnetic_order": "antiferromagnetic", "kind_of_order_is_decided_in_this_method": true, "net_moment_μB_per_formula_unit": 0.0, "site_moments_μB": {"Zr": [0.08, -0.08], "Mn": [2.77, -2.77]}, "with_spin_orbit": {"sizes_of_spin_moments_μB": {"Mn": 2.78}}, "without_it_on_the_same_k_points": {"sizes_of_spin_moments_μB": {"Mn": 2.78}}, "list_of_orders": [{"order": "the ground state's order (spins opposed in none of the Mn–Mn pairs at 3.72 Å and 2/3 at 7.72 Å)", "energy_meV_per_magnetic_atom": -19.8}, {"order": "parallel spins", "energy_meV_per_magnetic_atom": 0}, {"order": "spins opposed in half of the Mn–Mn pairs at 3.72 Å and none at 7.72 Å", "energy_meV_per_magnetic_atom": 75}, {"order": "spins opposed in half of the Mn–Mn pairs at 3.72 Å and 2/3 at 7.72 Å", "energy_meV_per_magnetic_atom": 77}, {"order": "spins opposed in all of the Mn–Mn pairs at 3.72 Å and none at 7.72 Å", "energy_meV_per_magnetic_atom": 147}]}, "ground_state": {"method": "r²SCAN", "program": "dft", "energy_above_hull_meV_per_atom": 84}, "notes_on_the_results": {"notes": ["By their coarse meshes of k-points, the list's energies can be several meV off.", "The crystal lies 84 meV per atom above another structure of this formula, one from OQMD in space group P-62m too but with its atoms arranged differently.", "Spins are parallel out to 7.40 Å, and opposed in 2/3 of the Mn–Mn pairs at 7.74 Å and in 2/3 at 8.58 Å. The spins form alternating (100) layers, 6.7 Å apart.", "This is the lowest state found from seven collinear starts. The list's distances and energies, per Mn, are from rougher runs with fewer k-points, on the structure relaxed from parallel spins. With the two compared states relaxed and with the full k-points, this state lies 32 meV per Mn below parallel spins. The list leaves out further states, from +176 up.", "In its magnetic order, a distortion shifts atoms by up to 0.01 Å, which is averaged out in the structure that is given."]}}